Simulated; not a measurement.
{"formula": "Hf2MoPt", "space_group": "Fm-3m", "property": "orbital make-up of the electronic states", "method": {"name": "r²SCAN, with Löwdin's projections of the states", "program": "our DFT code", "known_error": "In our tests on 61 crystals, our DFT code and VASP agreed within 0.05 eV on a centre and 1 point on a share nine times in ten, but another choice of orbitals often changes a share by 10 to 60% of itself, and typically moves a centre by 0.1 eV, or by 0.3 for an early metal's d and 0.7 for a metal's p."}, "notes": ["Our DFT code projects the states on free atoms' orbitals, made orthogonal by Löwdin's method, and our own script averages over energy, so counts and shares are approximate.", "A shell's centre is the mean energy of the middle 80% of its filled states, over all its element's atoms, and its marks are the means around their 10% and 90% points. Its count includes its share of the bonds, so a formally empty shell has one too.", "Energies are from the Fermi level, and states are counted down to −12 eV, or −17 for Hf 5d and Mo 4d. A shell may have gaps between its marks, so its centre is a mean and needn't be a level. Weight in a distant band can pull a mark far out, and the centre too.", "Densities of states are of both spins, and are converged to about 5%, except beside narrow peaks and in dips. Those at the Fermi level are averaged over about 0.1 eV, so beside a steep edge they take in its tail.", "The rest of the states lies in shells that aren't named, such as most elements' outer s, or in no orbital, as between the atoms. Most metals' empty p shells aren't projected on, so their neighbours' counts and shares take in part of that weight.", "These states are calculated without spin–orbit coupling, which would split Hf 5d and Pt 5d."], "structure": {"cell": {"a": 6.579}, "sites": [["Hf", "8c", 0.25, 0.25, 0.25], ["Mo", "4a", 0, 0, 0], ["Pt", "4b", 0.5, 0.5, 0.5]], "relaxed_in": "r²SCAN", "starting_structure": "a calculated one from the Alexandria database"}, "values": {"filled_shells": {"Hf 5d": {"electrons_per_atom": 2.9, "centre_eV": -2.69, "lower_mark_eV": -5.3, "upper_mark_eV": -0.9}, "Mo 4d": {"electrons_per_atom": 5.6, "centre_eV": -1.66, "lower_mark_eV": -4.3, "upper_mark_eV": -0.8}, "Pt 5d": {"electrons_per_atom": 8.7, "centre_eV": -4.58, "lower_mark_eV": -5.3, "upper_mark_eV": -2.8}}, "states_at_the_fermi_level_per_eV_per_atom": 0.33, "mean_states_per_eV_per_atom_in_ranges_from_the_fermi_level": {"−1.5 to 0 eV": 1.01, "−0.3 to 0 eV": 0.21, "0 to 0.3 eV": 0.41, "0 to 1.5 eV": 0.62}, "shares_at_the_fermi_level_percent": {"Hf 5d": 40, "Pt 5d": 23, "Mo 4d": 18, "the rest": 20}, "states_at_the_fermi_level_per_eV_per_atom_of_its_element": {"Hf 5d": 0.26, "Mo 4d": 0.24, "Pt 5d": 0.3}}, "ground_state": {"method": "r²SCAN", "program": "our DFT code", "energy_above_hull_meV_per_atom": 16, "magnetic_order": "none"}, "notes_on_the_results": {"notes": ["Within 1.5 eV of the Fermi level the density of states, per eV and atom and averaged over about 0.1 eV, is highest (2.24) at −1.45 eV. It stays above half of that from −1.68 to −0.78 eV, which reaches beyond those 1.5 eV. Within 1.5 eV of the Fermi level it is lowest (0.17) at −0.25 eV.", "The remaining notes are on the crystal's structure and ground state.", "Another structure of this formula, one from OQMD in space group P4/mmm, lies 7 meV per atom below the crystal."]}, "run_times": {"this_property": ["Our DFT code, r²SCAN single point with density of states (4 atoms, 9×9×9 k-mesh, 17×17×17 k-mesh for the density of states): 24 s on 4 vCPUs (Intel Xeon)."]}}